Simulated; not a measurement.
{"formula": "PbMn5Br12", "space_group": "C2/m", "property": "band gap", "method": {"name": "HSE06, without phonons or spin–orbit coupling, but for the values that name the coupling", "program": "dft", "known_error": "In our tests on 44 magnetic insulators of 3d metals, HSE06 missed the measured gap, mostly an edge of absorption, by 0.7 eV on average, and was usually too wide."}, "notes": ["Whether the gap is direct is left open, since the calculated cell is nearly 6 copies of a smaller one, whose bands it folds together.", "Excitations within a partly filled d shell can absorb light far below this gap.", "That is with the moments along c, and is only an estimate, since a magnet's band edges may be other states in the two methods.", "The remaining notes are on the crystal's structure and ground state.", "r²SCAN+U+rVV10 can choose the wrong magnetic order, or give one to a crystal that really has none."], "caution": "The crystal's structure or ground state is in some doubt; see the notes after the results.", "values": {"band_gap_eV": 4.05, "gap_type": null, "least_direct_gap_eV": null, "band_gap_with_spin_orbit_eV": 3.84, "sizes_of_the_largest_moments_within_atomic_spheres_μB": {"Mn": 4.59}}, "structure": {"cell": {"a": 6.846, "b": 11.857, "c": 12.743, "beta": 100.31}, "sites": [["Pb", "2a", 0, 0, 0], ["Mn", "2d", 0, 0.5, 0.5], ["Mn", "4g", 0, 0.3333, 0], ["Mn", "4h", 0, 0.1663, 0.5], ["Br", "4i", 0.1263, 0, 0.3807], ["Br", "4i", 0.4109, 0, 0.1276], ["Br", "8j", 0.128, 0.3336, 0.3829], ["Br", "8j", 0.1417, 0.1842, 0.8724]], "relaxed_in": "r²SCAN+U+rVV10 (U = 1.7 eV on Mn)", "starting_structure": "a calculated one from the Alexandria database"}, "ground_state": {"method": "r²SCAN+U+rVV10", "program": "dft", "energy_above_hull_meV_per_atom": 19, "band_gap_eV": 3.53, "band_gap_with_spin_orbit_eV": 3.32, "magnetic_order": "ferrimagnetic", "kind_of_order_is_decided_in_this_method": false}, "notes_on_the_results": {"notes": ["The gap with spin–orbit coupling is HSE06's, less the 0.21 eV that the coupling takes from the gap in r²SCAN+U+rVV10 on this structure.", "The remaining notes are on the crystal's structure and ground state.", "The magnetic order is undecided, since the lowest states are too close to rank with confidence."]}, "run_times": {"this_property": ["HSE06 single point with band energies (18 atoms, 12 k-points, bands at 9 k-points, spin-polarised): 92 s on 16 vCPUs (Intel Xeon)."]}}